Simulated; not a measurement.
{"formula": "MgMoO4", "space_group": "P2/c", "property": "orbital make-up of the electronic states", "method": {"name": "r²SCAN, with Löwdin's projections of the states", "program": "our DFT code", "known_error": "In our tests on 61 crystals, our DFT code and VASP agreed within 0.05 eV on a centre and 1 point on a share nine times in ten, but another choice of orbitals often changes a share by 10 to 60% of itself, and typically moves a centre by 0.1 eV, or by 0.3 for an early metal's d and 0.7 for a metal's p."}, "notes": ["Our DFT code projects the states on free atoms' orbitals, made orthogonal by Löwdin's method, and our own script averages over energy, so counts and shares are approximate.", "A shell's centre is the mean energy of the middle 80% of its filled states, over all its element's atoms, and its marks are the means around their 10% and 90% points. Its count includes its share of the bonds, so a formally empty shell has one too.", "What a shell has below the lowest energy that is counted, as in the 2s bands of N, O and F, is left out, so its count can be short.", "Energies are from the valence-band top, and states are counted down to −12 eV. A shell may have gaps between its marks, so its centre is a mean and needn't be a level. Weight in a distant band can pull a mark far out, and the centre too.", "The shares of the highest filled and the lowest empty state are means over any states that are degenerate with them. Those within 0.3 eV can differ, since a flatter band nearby can outweigh that state.", "The rest of the states lies in shells that aren't named, such as most elements' outer s, or in no orbital, as between the atoms. Most metals' empty p shells aren't projected on, so their neighbours' counts and shares take in part of that weight.", "The remaining notes are on the crystal's structure and ground state.", "A crystal with this formula and space group has been made, but this one began from another, predicted structure, and needn't have the same arrangement of atoms.", "The gap in r²SCAN is typically 20 to 30% too narrow, by our tests."], "caution": "The crystal's structure or ground state is in some doubt; see the notes after the results.", "values": {"filled_shells": {"Mo 4d": {"electrons_per_atom": 3.3, "centre_eV": -4.09, "lower_mark_eV": -5.4, "upper_mark_eV": -2.0}, "O 2p": {"electrons_per_atom": 4.9, "centre_eV": -2.23, "lower_mark_eV": -4.9, "upper_mark_eV": -0.5}}, "shares_within_0.3_eV_of_the_valence_band_top_percent": {"O 2p": 98, "Mo 4d": 1, "the rest": 1}, "shares_within_0.3_eV_of_the_conduction_band_bottom_percent": {"Mo 4d": 69, "O 2p": 26, "the rest": 5}, "shares_of_the_highest_filled_state_percent": {"O 2p": 99, "the rest": 1}, "shares_of_the_lowest_empty_state_percent": {"Mo 4d": 72, "O 2p": 21, "the rest": 7}}, "structure": {"cell": {"a": 5.361, "b": 5.38, "c": 5.659, "beta": 116.25}, "sites": [["Mg", "2e", 0, 0.1309, 0.25], ["Mo", "2f", 0.5, 0.6436, 0.25], ["O", "4g", 0.2179, 0.1406, 0.662], ["O", "4g", 0.3149, 0.3844, 0.3526]], "relaxed_in": "r²SCAN", "starting_structure": "a calculated one from the Alexandria database"}, "ground_state": {"method": "r²SCAN", "program": "our DFT code", "energy_above_hull_meV_per_atom": 62, "magnetic_order": "none"}, "repeats": [{"of": "the analysis of the shells", "report": ["Our own script projected VASP's r²SCAN states of our DFT code's structure on free atoms' orbitals, made orthogonal by Löwdin's method, so counts and shares are approximate.", "Filled states per atom, of the shells that this analysis covers, with their centre, and in brackets their mean energies around the 10% and the 90% mark: Mo 4d, 3.2 electrons at −4.09 eV (−5.45 to −1.96); O 2p, 4.9 electrons at −2.25 eV (−4.92 to −0.47).", "Energies are from the valence-band top, and states are counted down to −12 eV. A shell may have gaps between its marks, and a little weight in a distant band can pull either one far out."]}, {"of": "the analysis of the band edges", "report": ["Our own script projected VASP's r²SCAN states of our DFT code's structure on free atoms' orbitals, made orthogonal by Löwdin's method, so counts and shares are approximate.", "States within 0.3 eV of the valence-band top: 98% O 2p and 1% Mo 4d. The highest filled state itself is 99% O 2p.", "States within 0.3 eV of the conduction-band bottom: 69% Mo 4d, 26% O 2p and 5% in other orbitals. The lowest empty state itself is 72% Mo 4d, 21% O 2p and 7% in other orbitals.", "The analysis covers only Mo 4d and O 2p, so any other shell, such as the s of Mg and Mo, counts among the other orbitals, however large its part."]}], "notes_on_the_results": {"notes": ["The remaining notes are on the crystal's structure and ground state.", "The crystal lies 62 meV per atom above another structure of this formula, a measured one (COD 2300504) in space group C2/m."]}, "run_times": {"this_property": ["Our DFT code, r²SCAN single point with density of states (12 atoms, 5×5×5 k-mesh, 1,452-point k-mesh for the density of states): 17 s on 16 vCPUs (AMD EPYC)."]}}